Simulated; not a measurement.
{"formula": "Na3Ni2ScO6", "space_group": "C2/m", "property": "band gap", "method": {"name": "HSE06, without phonons or spin–orbit coupling", "program": "dft", "known_error": "In our tests on 44 magnetic insulators of 3d metals, HSE06 missed the measured gap, mostly an edge of absorption, by 0.7 eV on average, and was usually too wide."}, "notes": ["Whether the gap is direct is judged in the zone of the magnetic cell, which is twice as large as the crystal's primitive cell and folds its bands.", "The remaining notes are on the crystal's structure and ground state.", "r²SCAN+U can choose the wrong magnetic order, or give one to a crystal that really has none."], "structure": {"cell": {"a": 5.361, "b": 8.772, "c": 5.674, "beta": 109.94}, "sites": [["Na", "2a", 0, 0, 0], ["Na", "4g", 0, 0.3307, 0], ["Ni", "4h", 0, 0.1664, 0.5], ["Sc", "2d", 0, 0.5, 0.5], ["O", "4i", 0.2115, 0, 0.6947], ["O", "8j", 0.2223, 0.3225, 0.7056]], "relaxed_in": "r²SCAN+U (U = 2.4 eV on Ni)", "starting_structure": "a calculated one from the Alexandria database"}, "values": {"band_gap_eV": 2.28, "gap_type": "indirect", "least_direct_gap_eV": 2.39, "sizes_of_the_largest_moments_within_atomic_spheres_μB": {"Ni": 0.93, "O": 0.12}}, "ground_state": {"method": "r²SCAN+U", "program": "dft", "energy_above_hull_meV_per_atom": 39, "band_gap_eV": 0.82, "magnetic_order": "antiferromagnetic"}, "run_times": {"this_property": ["HSE06 single point with band energies (24 atoms, 36 k-points, bands at 6 k-points, spin-polarised): 66 s on 16 vCPUs (Intel Xeon)."]}}